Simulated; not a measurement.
{"formula": "Co5Si", "space_group": "C2/m", "property": "plasma frequency and Fermi velocity", "method": {"name": "r²SCAN", "program": "The DFT code and BoltzTraP2 26.3.1", "known_error": "In our tests on 28 metals, its plasma frequencies missed the measured ones by 13% in the median and were mostly too high, most of all in the magnets Fe and FeSn, at 1.7 and 2.6 times the measured."}, "notes": ["BoltzTraP2 interpolated the bands from 853 irreducible k-points. The sums over the Fermi surface are at 300 K, without spin–orbit coupling. The plasma frequency is Drude's, unscreened. All electrons are taken to have one mean free path λ, which isn't calculated. Correlations that make electrons heavier are left out.", "These are the figures of the magnetic order that is given, and can change much with that order.", "The remaining notes are on the crystal's structure and ground state.", "r²SCAN puts the magnetic metals Cr, Fe and Co too low in energy beside many of their compounds, so one that has been made can seem unstable, most of all where that element is among its competing phases.", "r²SCAN can give a metal moments that are too large, or that the real one lacks, and can choose the wrong order."], "structure": {"cell": {"a": 8.799, "b": 2.8, "c": 5.546, "beta": 108.41}, "sites": [["Co", "2a", 0, 0, 0], ["Co", "4i", 0.3378, 0, 0.1746], ["Co", "4i", 0.3382, 0, 0.6644], ["Si", "2c", 0, 0, 0.5]], "relaxed_in": "r²SCAN", "starting_structure": "a calculated one from the Alexandria database"}, "values": {"plasma_frequency_eV": 5.4, "rms_fermi_velocity_1e5_m_per_s": 4.34, "resistivity_times_mean_free_path_1e-16_ohm_m2": 9.61, "lowest_plasma_frequency_eV": 4.78, "highest_plasma_frequency_eV": 5.92, "resistivity_times_mean_free_path_along_best_axis_1e-16_ohm_m2": 6.74, "resistivity_times_mean_free_path_along_worst_axis_1e-16_ohm_m2": 13.5, "spin_polarisation_of_current_percent": 63}, "ground_state": {"method": "r²SCAN", "program": "dft", "energy_above_hull_meV_per_atom": 39, "magnetic_order": "ferromagnetic"}, "notes_on_the_results": {"notes": ["The plasma frequency is 5.92 eV along b, 5.44 at 8° from c and 4.78 at 8° from the normal to the bc plane, with a root mean square of 5.40.", "The resistivity times λ is 6.74 × 10⁻¹⁶ Ω m² along b, 11.2 at 15° from c and 13.5 at 15° from the normal to the bc plane, with a harmonic mean of 9.61.", "The mean plasma frequency is 4.87 eV for the majority spin and 2.33 eV for the minority spin, which add in squares. In these sums the two spins have 0.13 and 0.50 states per eV and atom, with root-mean-square velocities of 8.56 and 2.11 × 10⁵ m/s. With one relaxation time, the current's spin polarisation is 63%, in favour of the majority spin.", "The remaining notes are on the crystal's structure and ground state.", "The crystal's relaxation began in space group Cm with 6 atoms in the primitive cell, and ended within 0.03 Å of the higher symmetry of space group C2/m."]}, "run_times": {"this_property": ["r²SCAN single point with band energies, 4 runs (6 atoms, 1,470 k-points, spin-polarised): from 18 s (bands at 427 k-points) to 24 s (bands at 320 k-points) on 16 vCPUs, summing to 81 s.", "BoltzTraP2, band interpolation and Boltzmann transport, 2 runs (6 atoms, 11 bands): 19 s (314 irreducible k-points) and 24 s (853 irreducible k-points) on 4 vCPUs (AMD EPYC).", "Together these used 24 vCPU-minutes."]}}